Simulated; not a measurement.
{"formula": "Pd(O2)Cl2", "space_group": "P-1", "property": "orbital make-up of the electronic states", "method": {"name": "r²SCAN+rVV10, with Löwdin's projections of the states", "program": "our DFT code", "known_error": "In our tests on 61 crystals, our DFT code and VASP agreed within 0.05 eV on a centre and 1 point on a share nine times in ten, but another choice of orbitals often changes a share by 10 to 60% of itself, and typically moves a centre by 0.1 eV, or by 0.3 for an early metal's d and 0.7 for a metal's p."}, "notes": ["Our DFT code projects the states on free atoms' orbitals, made orthogonal by Löwdin's method, and our own script averages over energy, so counts and shares are approximate.", "A shell's centre is the mean energy of the middle 80% of its filled states, over all its element's atoms, and its marks are the means around their 10% and 90% points. Its count includes its share of the bonds, so a formally empty shell has one too.", "What a shell has below the lowest energy that is counted, as in the 2s bands of N, O and F, is left out, so its count can be short.", "Energies are from the valence-band top, and states are counted down to −12 eV. A shell may have gaps between its marks, so its centre is a mean and needn't be a level. Weight in a distant band can pull a mark far out, and the centre too.", "The shares of the highest filled and the lowest empty state are means over any states that are degenerate with them. Those within 0.3 eV can differ, since a flatter band nearby can outweigh that state.", "The rest of the states lies in shells that aren't named, such as most elements' outer s, or in no orbital, as between the atoms. Most metals' empty p shells aren't projected on, so their neighbours' counts and shares take in part of that weight.", "The remaining notes are on the crystal's structure and ground state.", "Where the moments lie on non-metals, the gap in r²SCAN+rVV10 can be far narrower than a hybrid functional's.", "r²SCAN+rVV10 can choose the wrong magnetic order, or give one to a crystal that really has none."], "structure": {"cell": {"a": 3.36, "b": 3.776, "c": 8.948, "alpha": 80.76, "beta": 89.8, "gamma": 66.13}, "sites": [["Pd", "1a", 0, 0, 0], ["Cl", "2i", 0.4594, 0.0929, 0.8196], ["O", "2i", 0.1109, 0.8263, 0.5185]], "relaxed_in": "r²SCAN+rVV10", "starting_structure": "a calculated one from the Alexandria database"}, "values": {"filled_shells": {"Pd 4d": {"electrons_per_atom": 8.8, "centre_eV": -1.92, "lower_mark_eV": -5.0, "upper_mark_eV": -0.3}, "Cl 3p": {"electrons_per_atom": 5.3, "centre_eV": -3.29, "lower_mark_eV": -5.3, "upper_mark_eV": -0.8}, "O 2p": {"electrons_per_atom": 3.7, "centre_eV": -5.25, "lower_mark_eV": -7.8, "upper_mark_eV": -0.8}}, "shares_within_0.3_eV_of_the_valence_band_top_percent": {"Pd 4d": 59, "Cl 3p": 36, "O 2p": 2, "the rest": 3}, "shares_within_0.3_eV_of_the_conduction_band_bottom_percent": {"Pd 4d": 48, "Cl 3p": 46, "O 2p": 1, "the rest": 5}, "shares_of_the_highest_filled_state_percent": {"Pd 4d": 73, "Cl 3p": 18, "the rest": 8}, "shares_of_the_lowest_empty_state_percent": {"Pd 4d": 48, "Cl 3p": 46, "O 2p": 1, "the rest": 6}}, "ground_state": {"method": "r²SCAN+rVV10", "program": "our DFT code", "energy_above_hull_meV_per_atom": 50, "magnetic_order": "antiferromagnetic"}, "notes_on_the_results": {"notes": ["The remaining notes are on the crystal's structure and ground state.", "The crystal's relaxation began in space group C2/m with 5 atoms in the primitive cell, and didn't keep that symmetry."]}, "run_times": {"this_property": ["Our DFT code, r²SCAN+rVV10 single point with density of states (10 atoms, 105 k-points, 1,050-point k-mesh for the density of states, spin-polarised): 58 s on 16 vCPUs (Intel Xeon)."]}}